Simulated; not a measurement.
{"formula": "HgScBr3", "space_group": "R-3", "property": "effective masses", "method": {"name": "r²SCAN+rVV10 without spin–orbit coupling or phonons, as the bare bands' conductivity masses, averaged over each edge's carriers at 300 K", "program": "The DFT code and BoltzTraP2 26.3.1"}, "notes": ["A carrier's mass is the harmonic mean over directions.", "The distance to the next band is the least at one k-point, among the states within 0.1 eV of the edge.", "Spin–orbit coupling on its heavy atoms can change the masses markedly.", "Coordinates of k are in the reciprocal axes of the conventional cell.", "The remaining notes are on the crystal's structure and ground state.", "The gap of a halide in r²SCAN+rVV10 is typically 25 to 35% too narrow, by our tests."], "caution": "Some of these results are doubtful; see the notes after them.", "structure": {"cell": {"a": 6.61, "c": 27.332}, "sites": [["Hg", "6c", 0, 0, 0.1637], ["Sc", "6c", 0, 0, 0.3332], ["Br", "18f", 0.0007, 0.3503, 0.0562]], "relaxed_in": "r²SCAN+rVV10", "starting_structure": "a calculated one from the Alexandria database"}, "values": {"electron_mass_mₑ": 3.4, "electron_masses_by_direction_mₑ": {"in the ab plane": 2.5, "along c": 12}, "electron_density_of_states_mass_mₑ": 9.1, "effective_density_of_conduction_states_at_300_K_per_cm3": 6.9e+20, "conduction_bottom_at": "zone-boundary point k = (0.5, 0, 0.5)", "distance_to_the_next_conduction_band_eV": 0.01, "hole_mass_mₑ": 0.93, "hole_masses_by_direction_mₑ": {"in the ab plane": 0.64, "along c": 13}, "hole_density_of_states_mass_mₑ": 1.3, "effective_density_of_valence_states_at_300_K_per_cm3": 3.9e+19, "valence_top_at": "Γ", "distance_to_the_next_valence_band_eV": 1.17}, "ground_state": {"method": "r²SCAN+rVV10", "program": "dft", "energy_above_hull_meV_per_atom": 94, "magnetic_order": "none"}, "notes_on_the_results": {"notes": ["The remaining notes are on the crystal's structure and ground state.", "The crystal's strongest bonds, judged by their lengths, formed layers before its relaxation, and now form a three-dimensional network."], "on_the_method": {"known_error": "We have no test on bands as narrow as its electrons', whose masses depend strongly on the functional, and whose real carriers often hop as small polarons, while in our tests the holes' masses of nine semiconductors were 13% off HSE06's."}}, "run_times": {"this_property": ["r²SCAN+rVV10 single point with band energies, 2 runs (10 atoms, 32 k-points): 8 s (bands at 1 k-point) and 13 s (bands at 35 k-points) on 4 vCPUs (Intel Xeon).", "r²SCAN+rVV10 single point with band energies, 4 runs (10 atoms, 32 k-points): from 9 s (bands at 320 k-points) to 21 s (bands at 267 k-points) on 16 vCPUs, summing to 64 s.", "BoltzTraP2, band interpolation and Boltzmann transport (10 atoms, 4 bands, 529 irreducible k-points): 4 s on 4 vCPUs (AMD EPYC).", "Together these used 19 vCPU-minutes."]}}